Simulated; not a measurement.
{"formula": "Rb2Na4P6O18·6H2O", "space_group": "P-1", "property": "Bader charges", "method": {"name": "r²SCAN, with Bader's analysis of the density", "program": "our DFT code", "known_error": "In our tests on over 100 crystals, our DFT code's and VASP's mean charges of an element differed by 0.01 e in the median, and by about 0.3 e at most, in perchlorates, where our DFT code's match a calculation with all the electrons."}, "notes": ["Sites are numbered by element in the order of the structure's list, and are given only where an element's atoms differ by 0.05 e or more.", "A Bader charge is not an oxidation state: in a salt it's usually smaller, and in an alloy it also counts how the atoms share the space.", "Our own script averages the atoms' charges, and gives any maximum of the density on a bond between two like atoms of a non-metal or metalloid to those atoms.", "The remaining notes are on the crystal's structure and ground state.", "The gap in r²SCAN is typically 20 to 30% too narrow, by our tests."], "values": {"mean_charges_e": {"Rb": 0.91, "Na": 0.9, "H": 0.62, "P": 3.85, "O": -1.5}, "charges_of_unlike_sites_e": {"O1": -1.55, "O2": -1.61, "O3": -1.61, "O4": -1.56, "O5": -1.57, "O6": -1.27, "O7": -1.56, "O8": -1.61, "O9": -1.26, "O10": -1.56, "O11": -1.56, "O12": -1.27}, "mean_basin_volumes_Å3": {"Rb": 27.6, "Na": 8.7, "H": 1.9, "P": 3.0, "O": 17.9}}, "structure": {"cell": {"a": 7.542, "b": 8.612, "c": 9.719, "alpha": 66.01, "beta": 85.41, "gamma": 78.2}, "sites": [["Rb", "2i", 0.2523, 0.1475, 0.3828], ["Na", "2i", 0.1451, 0.471, 0.8582], ["Na", "2i", 0.4668, 0.2266, 0.7102], ["H", "2i", 0.1122, 0.3798, 0.6033], ["H", "2i", 0.1699, 0.5594, 0.5364], ["H", "2i", 0.2907, 0.0998, 0.0319], ["H", "2i", 0.3273, 0.7449, 0.5848], ["H", "2i", 0.4387, 0.2085, -0.0049], ["H", "2i", 0.5003, 0.3908, 0.3869], ["P", "2i", 0.0767, 0.8619, 0.2397], ["P", "2i", 0.2432, 0.8725, 0.7989], ["P", "2i", 0.2596, 0.6145, 0.1172], ["O", "2i", 0.022, 0.7701, 0.3993], ["O", "2i", 0.0853, 0.7344, 0.1543], ["O", "2i", 0.09, 0.9952, 0.8535], ["O", "2i", 0.1565, 0.7735, 0.7368], ["O", "2i", 0.1839, 0.4813, 0.0926], ["O", "2i", 0.1943, 0.4458, 0.6189], ["O", "2i", 0.2427, 0.9389, 0.2088], ["O", "2i", 0.334, 0.7456, 0.9614], ["O", "2i", 0.3363, 0.1945, 0.9503], ["O", "2i", 0.3821, 0.972, 0.7096], ["O", "2i", 0.406, 0.5659, 0.2289], ["O", "2i", 0.4381, 0.7162, 0.5347]], "relaxed_in": "r²SCAN", "starting_structure": "a calculated one from the Materials Project"}, "ground_state": {"method": "r²SCAN", "program": "our DFT code", "energy_above_hull_meV_per_atom": 34, "magnetic_order": "none"}, "run_times": {"this_property": ["Our DFT code, r²SCAN single point with Bader charges (48 atoms, 80 k-points): 37 s on 16 vCPUs (AMD EPYC)."]}}